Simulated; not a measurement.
{"formula": "Eu(BH4)3", "space_group": "Fm-3c", "property": "magnetic ordering temperature, exchange couplings and magnons", "method": {"name": "r²SCAN+U (U = 5.4 eV on Eu) linear response, with a classical Monte Carlo", "program": "The DFT code and UppASD 6.0.2", "known_error": "Our tests had too few crystals with such spins to give its error."}, "notes": ["These values belong to the calculated collinear order, which may well not be the real one, and another order would have others.", "The spins are turned slightly, with all the electrons free to relax, and the energy is mapped on E = −Σ J e·e over pairs of unit vectors, so a positive J favours parallel spins.", "The response is on a k-mesh of 32 points, with 652 empty bands and a smearing of 0.05 eV.", "The Curie–Weiss temperature is much rougher than an ordering temperature, and can have the wrong sign where couplings compete.", "With the same couplings, quantum spins S would have mean-field and Curie–Weiss temperatures (S + 1)/S times as large as these classical ones.", "The model leaves out the spins' dipolar energy, which matters where they order at a few kelvin.", "With a U the couplings and magnons may still be too strong. Classical spins order too low, which can hide that in the temperature.", "The remaining notes are on the crystal's structure and ground state.", "r²SCAN puts Eu's filled 4f levels too high, which narrows the gap of a compound of divalent Eu or closes it, and its volume can be 5% too small. It also binds trivalent Eu too weakly, by about 0.6 eV for each Eu atom beyond its usual error, in our test against measurement.", "Beside the open 4f shell of trivalent Ce, Eu or Yb, the gap in r²SCAN usually opens at the 4f levels, and was 4 to 8 times too narrow in our tests on five oxides.", "r²SCAN can choose the wrong magnetic order, or give one to a crystal that really has none."], "caution": "Some of these results are doubtful; see the notes after them.", "structure": {"cell": {"a": 11.223}, "sites": [["Eu", "8b", 0, 0, 0], ["B", "24c", 0.25, 0, 0], ["H", "96i", 0, 0.0909, 0.1895]], "relaxed_in": "r²SCAN", "starting_structure": "a guess, made by putting other elements into another crystal's structure, and relaxing or resizing it with learned potentials"}, "values": {"neel_temperature_K": null}, "ground_state": {"method": "r²SCAN", "program": "dft", "energy_above_hull_meV_per_atom": 77, "magnetic_order": "antiferromagnetic"}, "notes_on_the_results": {"notes": ["None of the figures below is given as a value, since its Eu has the moment of the trivalent ion, whose real orbital moment cancels its spin, so that the real crystal may lack the model's spins on Eu.", "In this calculation it is an insulator. Its spins are Eu 6.00 μB, with what they induce around them.", "The chief couplings in meV, each with the first atom's number of such neighbours and how their spins lie: Eu–Eu −0.42 (6 at 5.61 Å, opposed).", "All of one atom's couplings add up to: Eu +2.53 meV. In such a sum each counts as positive where it favours this order. The model fades them out between 7 and 14 Å, and each sum is of the faded ones, though the chief couplings are given whole. In the model, parallel spins lie 2.5 meV per spin above this order, with the structure held.", "In the model this order is stable against every small turn, so no spiral, canting or other order lies lower.", "In a classical Monte Carlo (UppASD) it orders at 7.1 K, against 9.8 K in mean field. The Curie–Weiss temperature is −9.8 K for these classical spins.", "Magnons, by UppASD's linear spin-wave theory without anisotropy: their band is 0.84 meV wide, and long waves travel at 0.41 km/s.", "In our tests this response put near neighbours' couplings up to about 4 meV too far in favour of the order that it started from. With couplings as weak as these, that can decide whether the order is stable, and raise its temperature and its magnons' energies and speeds.", "The remaining notes are on the crystal's structure and ground state.", "Its Eu has a moment of about 6 μB, which marks it as trivalent, or nearly so. The real trivalent ion has no moment in its ground state, since its orbital moment, which is left out here, cancels its spin. r²SCAN also puts its one empty majority-spin 4f level at or just above the Fermi level, which closes any real gap or makes it far too narrow.", "A distortion to a lower symmetry strains the crystal by up to 1.0% and shifts atoms by up to 0.06 Å, which is averaged out in the structure that is given."]}, "run_times": {"this_property": ["r²SCAN+U single point (64 atoms, 25 k-points, spin-polarised, light settings): 8 s on 16 vCPUs (AMD EPYC).", "r²SCAN+U single point with exchange couplings (64 atoms, 32 k-points, spin-polarised): 11 min on 32 vCPUs (Intel Xeon).", "UppASD, classical Heisenberg Monte Carlo temperature scan with the model's ground state and spin waves (4 spins and 160 couplings per cell, supercells of some thousands of spins): 20 s on 16 vCPUs (AMD EPYC).", "Together these used 6.0 vCPU-hours."]}}